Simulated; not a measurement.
{"formula": "SrCaMo2O8", "space_group": "I-4m2", "property": "Seebeck coefficient against doping and temperature", "of": {"carriers": "electrons"}, "method": {"name": "Boltzmann equation at a constant relaxation time, on HSE06's bands with spin–orbit coupling, as our own script fitted them to its levels and r²SCAN's", "program": "The DFT code and BoltzTraP2 26.3.1", "known_error": "In our only tests with gaps over 1 eV in r²SCAN, on three oxides and TiCoSb, whose gaps reach 2.2 eV, it fell short of all 14 measured coefficients, typically by a third."}, "notes": ["BoltzTraP2 interpolated the bands from 82 k-points that symmetry leaves distinct, and misses further points near the edges by about 1 meV.", "Each mass is that of one parabolic band with as many electrons and the same conductivity or Seebeck coefficient.", "The values without an axis are for grains of all orientations side by side.", "While one sign of carrier conducts, the coefficient depends on how the relaxation time changes with energy, and not on its length. The second set of values has scattering in proportion to the density of states, which in doped crystals missed measurements by more, nearly always falling short, and sometimes had the wrong sign.", "The highest power factor is sought among the dopings of 10¹⁷ to 10²¹ per cm³ that give the coefficient the carriers' own sign, and leave the Fermi level within 0.5 eV of the gap.", "Doping only moves the Fermi level in the static crystal's bands, which is crude at 10²¹ per cm³. Phonon drag and polarons are left out, and whether the crystal can be so doped or so heated isn't calculated.", "The remaining notes are on the crystal's structure and ground state.", "In a wide-gap oxide of Ti, V, Nb, Ta, Mo or W, the gap in r²SCAN is typically 0 to 15% below the measured edge of absorption, by our tests."], "structure": {"cell": {"a": 7.53, "c": 6.707}, "sites": [["Sr", "2a", 0, 0, 0], ["Ca", "2c", 0, 0.5, 0.25], ["Mo", "2b", 0, 0, 0.5], ["Mo", "2d", 0, 0.5, 0.75], ["O", "8i", 0.187, 0, 0.6598], ["O", "8i", 0.3184, 0, 0.084]], "relaxed_in": "r²SCAN", "starting_structure": "a calculated one from the Alexandria database"}, "values": {"net_doping_per_cm3": [1e+18, 1e+19, 1e+20, 1e+21], "seebeck_coefficient_microvolt_per_K": {"300 K": [-515, -319, -140, -38], "600 K": [-607, -409, -218, -71], "900 K": [-660, -462, -267, -98]}, "seebeck_coefficient_with_scattering_by_density_of_states_microvolt_per_K": {"300 K": [-463, -269, -100, -14], "600 K": [-552, -355, -168, -29], "900 K": [-603, -405, -212, -47]}, "seebeck_coefficient_by_axis_microvolt_per_K": {"a": {"300 K": [-515, -319, -140, -38], "600 K": [-607, -409, -219, -71], "900 K": [-660, -462, -268, -97]}, "c": {"300 K": [-515, -319, -140, -37], "600 K": [-606, -408, -218, -70], "900 K": [-660, -462, -267, -100]}}, "conductivity_over_relaxation_time_1e18_per_ohm_m_s": {"300 K": [0.023, 0.23, 2.2, 18], "600 K": [0.021, 0.21, 2.1, 17], "900 K": [0.019, 0.19, 1.9, 15]}, "conductivity_over_relaxation_time_by_axis_1e18_per_ohm_m_s": {"a": {"300 K": [0.022, 0.22, 2.1, 17], "600 K": [0.02, 0.2, 2.0, 17], "900 K": [0.018, 0.18, 1.8, 15]}, "c": {"300 K": [0.025, 0.25, 2.4, 20], "600 K": [0.023, 0.23, 2.3, 19], "900 K": [0.021, 0.21, 2.1, 16]}}, "fermi_level_above_the_conduction_band_bottom_eV": {"300 K": [-0.09, -0.03, 0.06, 0.27], "600 K": [-0.24, -0.12, 0.02, 0.26], "900 K": [-0.41, -0.23, -0.04, 0.23]}, "conductivity_mass_in_electron_masses": {"300 K": [1.2, 1.2, 1.3, 1.6], "600 K": [1.3, 1.3, 1.4, 1.6], "900 K": [1.5, 1.5, 1.5, 1.9]}, "seebeck_mass_in_electron_masses": {"300 K": [1.2, 1.2, 1.2, 1.3], "600 K": [1.2, 1.2, 1.2, 1.2], "900 K": [1.2, 1.2, 1.2, 1.2]}, "highest_power_factor_over_relaxation_time_1e10_W_per_m_K2_s": {"300 K": 4.4, "600 K": 11, "900 K": 18}, "doping_at_that_power_factor_per_cm3": {"300 K": 1e+20, "600 K": 3e+20, "900 K": 4e+20}, "seebeck_coefficient_at_that_power_factor_microvolt_per_K": {"300 K": -138, "600 K": -142, "900 K": -160}, "gap_of_these_bands_eV": 5.36}, "ground_state": {"method": "r²SCAN", "program": "dft", "energy_above_hull_meV_per_atom": 51, "magnetic_order": "none"}, "notes_on_the_results": {"notes": ["The bands are r²SCAN's, corrected by a fit to HSE06's own levels at 37 k-points. Near the edges the fit misses a point that is left out of it by about 1 meV, on average.", "The bands have a gap of 5.36 eV, against a gap of 4.28 eV in r²SCAN with spin–orbit coupling.", "Within 0.3 eV of their bottom, the conduction bands have minima at Γ (one valley)."]}, "run_times": {"this_property": ["r²SCAN+SOC single point with band energies, 2 runs (12 atoms, 45 k-points): 9 s (bands at 27 k-points) and 40 s (bands at 79 k-points) on 16 vCPUs.", "r²SCAN+SOC single point with band energies (12 atoms, 45 k-points, bands at 6 k-points): 18 s on 4 vCPUs (Intel Xeon).", "Gaussian-process model of a hybrid's correction to the bands, 3 runs: 1 to 2 s each on 4 vCPUs (Intel Xeon), summing to 4 s.", "HSE06+SOC single point with band energies, 2 runs (12 atoms, 3×3×3 k-mesh, light settings): 92 s (bands at 18 k-points) and 2.2 min (bands at 13 k-points) on 16 vCPUs.", "BoltzTraP2, band interpolation and Boltzmann transport (12 atoms, 30 bands, 82 irreducible k-points): 11 s on 4 vCPUs (Intel Xeon).", "BoltzTraP2, band interpolation and search for valleys (12 atoms, 30 bands, 82 irreducible k-points): 2 s on 4 vCPUs (Intel Xeon).", "Together these used 75 vCPU-minutes."]}}